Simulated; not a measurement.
{"formula": "Na2AcNpCl8", "space_group": "P2/m", "property": "effective masses", "method": {"name": "r²SCAN+rVV10 without spin–orbit coupling or phonons, as the bare bands' conductivity masses, averaged over each edge's carriers at 300 K", "program": "The DFT code and BoltzTraP2 26.3.1"}, "notes": ["A carrier's mass is the harmonic mean over directions.", "The distance to the next band is the least at one k-point, among the states within 0.1 eV of the edge.", "A density-of-states mass is that of one band with both spins which would hold as many carriers.", "The moments are held in their order, which a real crystal may have lost at 300 K. Another order, even of nearly the same energy, can halve or double a heavy mass.", "Values are capped at 50 mₑ. A heavier mass is only rough, and the interpolation's noise can make it far too light.", "In reality an actinide's 5f bands are much changed by spin–orbit coupling and by correlation, which are left out, so the figures for any edge that is made of them are only a rough guide.", "Coordinates of k are in the reciprocal axes of the conventional cell.", "The remaining notes are on the crystal's structure and ground state.", "A partly filled 5f shell has several states in r²SCAN, and a calculation can end in one that is up to 0.1 eV per atom above the lowest, with another gap and another ranking of the magnetic orders.", "The ground state's moments on neptunium are the spins alone, without the orbital moments that spin–orbit coupling brings. The real moments on neptunium, and their order, may be quite different, or they may vanish.", "r²SCAN puts the filled 5f levels of neptunium too high and the empty ones too low, so the real gap may be much wider than r²SCAN's, as it was by 1.5 to 2 eV in our tests of three dioxides.", "With spin–orbit coupling a gap in r²SCAN+rVV10 is usually too narrow, so it needn't be nearer the real one than the gap without.", "r²SCAN+rVV10 can choose the wrong magnetic order, or give one to a crystal that really has none."], "caution": "Some of these results are doubtful; see the notes after them.", "structure": {"cell": {"a": 6.839, "b": 9.617, "c": 4.82, "beta": 89.79}, "sites": [["Na", "2i", 0, 0.2586, 0], ["Ac", "1g", 0.5, 0, 0.5], ["Np", "1h", 0.5, 0.5, 0.5], ["Cl", "2m", 0.2464, 0, 0.0003], ["Cl", "2n", 0.2619, 0.5, 0.0032], ["Cl", "4o", 0.2548, 0.2583, 0.4983]], "relaxed_in": "r²SCAN+rVV10", "starting_structure": "a calculated one from the Alexandria database"}, "values": {"electron_mass_mₑ": 13, "electron_masses_by_direction_mₑ": {"at 3° from c": 5.5, "at 3° from the normal to the bc plane": 27, "along b": "over 50"}, "electron_density_of_states_mass_mₑ": 6.1, "effective_density_of_conduction_states_at_300_K_per_cm3": 3.8e+20, "conduction_bottom_at": "zone-boundary point k = (0.5, 0.5, 0.5)", "distance_to_the_next_conduction_band_of_its_spin_eV": 0.02, "distance_to_the_conduction_bottom_of_the_other_spin_eV": 0.8, "hole_mass_mₑ": 9.4, "hole_masses_by_direction_mₑ": {"along c": 3.4, "along a": "over 50", "along b": "over 50"}, "hole_density_of_states_mass_mₑ": 5.6, "effective_density_of_valence_states_at_300_K_per_cm3": 3.3e+20, "valence_top_at": "Γ", "distance_to_the_next_valence_band_of_its_spin_eV": 0.09, "distance_to_the_valence_top_of_the_other_spin_eV": 1.89}, "ground_state": {"method": "r²SCAN+rVV10", "program": "dft", "energy_above_hull_meV_per_atom": 60, "magnetic_order": "ferromagnetic", "kind_of_order_is_decided_in_this_method": false}, "notes_on_the_results": {"notes": ["Electrons, whose edge lies at the zone-boundary point k = (0.5, 0.5, 0.5): 5.46 mₑ at 3° from c, 27.2 at 3° from the normal to the bc plane and 210 along b, with a harmonic mean of 13.4. Their density-of-states mass, that of one band with both spins which would hold as many carriers as all their valleys do, is 6.12 mₑ. At the edge's own wavevector, the next band of its spin lies 0.12 eV higher. Among the states within 0.1 eV of the edge, that vertical distance falls to about 0.02 eV. The other spin's edge lies about 0.80 eV higher.", "Holes, whose edge lies at Γ: 3.37 mₑ along c, 51 along a and 1100 along b, with a harmonic mean of 9.45. Their density-of-states mass, that of one band with both spins which would hold as many carriers as all their valleys do, is 5.62 mₑ. At the edge's own wavevector, the next band of its spin lies 0.21 eV lower. Among the states within 0.1 eV of the edge, that vertical distance falls to about 0.09 eV. The other spin's edge lies about 1.89 eV lower.", "The gap of these bands, 1.80 eV, is well under HSE06's, 3.69, so their edges may be other states than the real ones, or have other shapes.", "The remaining notes are on the crystal's structure and ground state.", "The crystal's relaxation moved far from the starting structure.", "The crystal's structure is within 0.1 Å of space group Pmmm.", "The magnetic order is undecided, since the lowest states are too close to rank with confidence."], "on_the_method": {"known_error": "We have no test on magnets or on bands as narrow as its electrons' and holes', whose masses depend strongly on the functional, and whose real carriers often hop as small polarons."}}, "run_times": {"this_property": ["r²SCAN+rVV10 single point with band energies, 4 runs (12 atoms, 192 k-points, spin-polarised): from 2.7 min (bands at 62 k-points) to 3.6 min (bands at 320 k-points) on 16 vCPUs (Intel Xeon), summing to 13 min.", "BoltzTraP2, band interpolation and Boltzmann transport (12 atoms, 7 bands, 299 irreducible k-points): 4 s on 4 vCPUs (AMD EPYC).", "Together these used 3.4 vCPU-hours."]}}